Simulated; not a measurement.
{"formula": "La2TiAu3Ge4", "space_group": "P-4m2", "property": "magnetic moments under pressure", "method": {"name": "r²SCAN, from cells of slightly less and more volume with the shape and atoms relaxed, at 0 K", "program": "dft", "known_error": "In our tests of r²SCAN on three strongly magnetic metals, the net moment's fall with pressure was within 12% of the measured one in two of them, but three times too small in YFe₂, and in 29 crystals whose d ln m/d ln V was 1 or more, another meta-GGA found no magnetic order in half, and typically differed by a factor of two in the rest."}, "notes": ["The values leave out spin–orbit coupling.", "The remaining notes are on the crystal's structure and ground state.", "r²SCAN can give a metal moments that are too large, or that the real one lacks, and can choose the wrong order."], "caution": "Some of these results are doubtful; see the notes after them.", "values": {"log_moment_slope_with_log_volume": -0.27, "hydrostatic_bulk_modulus_GPa": 101}, "structure": {"cell": {"a": 4.376, "c": 10.968}, "sites": [["La", "2g", 0, 0.5, 0.2571], ["Ti", "1a", 0, 0, 0], ["Au", "1b", 0.5, 0.5, 0], ["Au", "2g", 0, 0.5, 0.6322], ["Ge", "1c", 0.5, 0.5, 0.5], ["Ge", "1d", 0, 0, 0.5], ["Ge", "2g", 0, 0.5, 0.865]], "relaxed_in": "r²SCAN", "starting_structure": "a calculated one from the Alexandria database"}, "ground_state": {"method": "r²SCAN", "program": "dft", "energy_above_hull_meV_per_atom": 80, "magnetic_order": "ferromagnetic", "kind_of_order_is_decided_in_this_method": false}, "notes_on_the_results": {"notes": ["With 2% less and more volume (steps of 0.02 in ln V), and the shape and atoms relaxed, in the same magnetic order, the pressure changes by +2.12 and −1.93 GPa, which is a bulk modulus of 101 GPa. Each 1% of volume changes a by 0.40% and c by 0.19%.", "The integral of the spin density's size, which is 0.15 μB per atom, changes by +0.58% when squeezed and by −0.50% when stretched, so d ln m/d ln V is −0.27. The net moment changes by +0.029 and −0.028 μB per formula unit.", "Its elastic constants didn't settle whether the structure is mechanically stable, and these results are for it with its symmetry kept.", "The remaining notes are on the crystal's structure and ground state.", "The magnetic order is undecided, since the lowest states are too close to rank with confidence."]}, "run_times": {"this_property": ["r²SCAN relaxation in a fixed cell, 5 runs (10 atoms, 384 k-points, spin-polarised): from 38 s (1 step) to 2.1 min (4 steps) on 16 vCPUs (Intel Xeon), summing to 6.9 min."]}}